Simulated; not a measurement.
{"molecule": "SbH(iPr)2", "what": "The cross section and rate for the ionisation of hydridodiisopropylantimony by electrons, with its polarisability, in the gas", "formula": "C6H15Sb", "ligands": {"iPr": "isopropyl"}, "about": "Each species is calculated as one molecule in vacuum, in its lowest form found. Molecules are chosen to fill series, and some have never been made.", "series": ["The ions of MH(iPr)2, in the gas", "The ions of SbHX2, in the gas", "The ions of SbH₃₋ₙ(iPr)ₙ, in the gas"], "method": {"structure": "The lowest form found of the neutral, a singlet, from starts that the learned potential OrbMol-v2 proposed. It was relaxed in ωB97X-D3(BJ), in PySCF.", "cross_section": "The binary-encounter-Bethe (BEB) model of Kim and Rudd (Phys. Rev. A 50, 3954), a formula with no fitted constant, on the binding and kinetic energies of Hartree–Fock orbitals from PySCF 2.15.1. Those are in def2-TZVP. The level with the largest share (94%) of the orbital that ωB97X-D3(BJ)'s ion lacks is moved to ωB97M-V's vertical ionisation energy, as is any that lies above that, and the others keep Hartree–Fock's energies, which are often too deep. The rates depend strongly on those levels, so they're rougher than the peak. It's the total over all the ions that a collision gives, but leaves out excitation followed by autoionisation. Orbitals of like energies are listed together. Atoms beyond Ne have that basis uncontracted, and SBKJC core potentials, after Huo and Kim (Chem. Phys. Lett. 319, 576). Ionisation from those cores is left out.", "on_G₀W₀'s_levels": "The same sum, on ωB97X-D3(BJ)'s orbitals in that basis, with their binding energies from PySCF's G₀W₀ (density-fitted, by analytic continuation), and with no level moved. Each estimates a band of the photoelectron spectrum, without spin–orbit coupling, though beyond about 20 eV a real band often breaks up into satellites. Levels that DFT puts deeper than 40 eV only keep DFT's energies, and are marked so. A level's make-up is Löwdin's, in the free atoms' orbitals.", "dipole_and_polarisability": "ωB97M-V without its VV10 term, in PySCF, with all electrons in x2c-TZVPPall and diffuse functions. The polarisability is the electronic part alone, from the dipole in small static fields."}, "checks_against_measurements": ["On 13 measured peak cross sections of main-group molecules (etchants, CO2 and halides of Si, Ga, Ge and Sn), BEB on Hartree–Fock's levels is off by a mean of 1.54 Å² (20.6%), and it misses the limits that were set beforehand (20% in values, 50% in their differences, and 85% of those with the right sign). Its mean signed error is -9.8%, and its largest is 3.71 Å². Its differences between related molecules are 38% off, and 10 of the 11 that are clearly not zero have the right sign. On those 13, BEB on G₀W₀'s levels is off by 22.7%, and misses the limits too. On 7 more (alcohols, oxides of nitrogen and C2H2), which are too few to judge, the two are off by 12.5% and 20.6%, or 16.1% and 19.5% with a rough value for SiMe4.", "The rates, and the cross sections away from the peak, aren't checked.", "On 240 measured photoelectron bands up to 20 eV, of 50 small closed-shell molecules with no metal (matched in order), G₀W₀ is off by a mean of 0.24 eV (1.6%) and at most 1.0 eV, which passes the limit of 3% that was set beforehand. On 58 measured first bands of closed shells, many with heavy atoms, G₀W₀ is off by a mean of 0.15 eV (1.3%) and at most 0.5 eV, which passes the limit of 3% that was set beforehand. Radicals' aren't checked.", "On 16 measured polarisabilities (of hydrides, halides, three metallocenes and OsO4), ωB97M-V is off by a mean of 0.31 Å³ (3.6%), which passes the limit of 6% that was set beforehand, as do its trends. It had no case like this one, so this counts as unchecked."], "vertical_ionisation_energy_eV": {"ωB97M-V": 8.23, "PBE0-D3(BJ)": 8.11, "r²SCAN-D4": 8.07, "B2GP-PLYP-D3(BJ)": 8.2, "CCSD(T)": 8.28}, "Hartree–Fock_orbitals_[binding_eV,kinetic_eV,electrons]": [[8.6, 16.3, 2, "moved to the ionisation energy"], [10.1, 28.0, 2], [11.3, 19.0, 2], [13.1, 31.6, 6], [13.2, 31.1, 2], [14.6, 26.7, 4], [15.0, 28.6, 2], [15.1, 25.5, 2], [15.5, 24.7, 2], [16.0, 24.7, 2], [16.8, 24.2, 4], [18.8, 18.4, 2], [21.3, 33.1, 2], [22.1, 27.6, 2], [25.3, 34.8, 4], [28.7, 33.9, 4], [305.4, 435.9, 12]], "BEB_cross_section_Å²": {"10 eV": 0.552, "12 eV": 1.5, "15 eV": 3.52, "20 eV": 8.31, "30 eV": 15.2, "50 eV": 20.4, "70 eV": 21.3, "100 eV": 20.3, "200 eV": 15.7, "500 eV": 9.01, "1000 eV": 5.41}, "its_peak": {"eV": 69, "Å²": 21.3}, "BEB_rate_coefficient_for_Maxwellian_electrons_m³_per_s": {"kT = 2 eV": {"value": 8.2e-16, "with_the_methods'_highest_and_lowest_ionisation_energies": [8e-16, 8.8e-16]}, "kT = 3 eV": {"value": 5.5e-15, "with_the_methods'_highest_and_lowest_ionisation_energies": [5.4e-15, 5.7e-15]}, "kT = 5 eV": {"value": 3.2e-14, "with_the_methods'_highest_and_lowest_ionisation_energies": [3.1e-14, 3.2e-14]}, "kT = 10 eV": {"value": 1.6e-13, "with_the_methods'_highest_and_lowest_ionisation_energies": [1.5e-13, 1.6e-13]}}, "on_G₀W₀'s_levels": {"G₀W₀_levels_[binding_eV,kinetic_eV,electrons,make-up]": [[8.5, 17.6, 2, "60% Sb 5p"], [9.6, 28.8, 2, "57% C 2p, 23% Sb 5p"], [10.7, 19.6, 2, "43% H 1s, 29% Sb 5p"], [12.3, 31.9, 8, "65% C 2p, 32% H 1s"], [13.8, 28.0, 6, "63% C 2p, 34% H 1s"], [14.1, 26.6, 2, "58% C 2p, 32% H 1s"], [14.5, 24.8, 2, "57% C 2p, 31% H 1s"], [15.0, 25.2, 2, "66% C 2p, 27% H 1s"], [15.6, 24.6, 4, "68% C 2p, 26% H 1s"], [17.0, 21.4, 2, "39% C 2p, 25% Sb 5s"], [19.0, 33.9, 2, "33% C 2s, 33% H 1s"], [19.5, 25.4, 2, "28% C 2p, 25% C 2s"], [22.3, 35.7, 4, "48% C 2s, 34% H 1s"], [24.7, 34.4, 4, "63% C 2s, 23% H 1s"], [279.5, 435.5, 12, "99% C 1s", "DFT's"]], "BEB_cross_section_Å²": {"10 eV": 0.501, "12 eV": 1.54, "15 eV": 4.24, "20 eV": 9.8, "30 eV": 17.4, "50 eV": 22.9, "70 eV": 23.6, "100 eV": 22.4, "200 eV": 17.2, "500 eV": 9.81, "1000 eV": 5.87}, "its_peak": {"eV": 66, "Å²": 23.6}, "BEB_rate_coefficient_for_Maxwellian_electrons_m³_per_s": {"kT = 2 eV": 8.7e-16, "kT = 3 eV": 6.1e-15, "kT = 5 eV": 3.7e-14, "kT = 10 eV": 1.8e-13}, "agreement": "Its first level, at 8.45 eV, is 2% above ωB97M-V's vertical ionisation energy without its spin–orbit shift. Its peak is 11% above that on Hartree–Fock's levels, and its rate at kT = 3 eV is 13% above theirs."}, "in_ωB97M-V": {"dipole_moment_D": 1.03, "mean_polarisability_Å³": 18.2}, "atoms_in_ωB97X-D3(BJ)_Å": "Sb 0.000 0.000 0.000; H 0.770 1.452 0.475; C -2.247 0.009 -2.032; C -1.067 0.900 -1.644; C -0.107 1.126 -2.812; H -2.804 0.436 -2.885; H -2.960 -0.118 -1.201; H -1.906 -0.996 -2.334; H -1.442 1.873 -1.291; H 0.318 0.173 -3.170; H 0.734 1.781 -2.529; H -0.625 1.598 -3.665; C -0.908 -0.126 2.872; C -1.538 0.165 1.507; C -2.270 1.505 1.492; H -1.671 -0.121 3.670; H -0.156 0.639 3.131; H -0.407 -1.107 2.894; H -2.253 -0.642 1.270; H -2.788 1.686 0.538; H -1.568 2.340 1.655; H -3.029 1.546 2.294", "run_times": ["ωB97X-D3(BJ) relaxations of a neutral species, with its vibrations, and its single points in four functionals and with spin–orbit coupling, and its ions at that structure, its Hartree–Fock orbitals and its dipole in small fields, in PySCF (22 atoms): 606 s on 8 vCPUs (AMD EPYC).", "ωB97X-D3(BJ) single points of a neutral and its cation, with the neutral's Hartree–Fock orbitals and G0W0 levels, in PySCF (22 atoms): 139 s on 8 vCPUs (AMD EPYC)."]}